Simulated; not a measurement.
{"formula": "Y2ScZn2", "space_group": "Immm", "property": "optical response and colour of a metal", "method": {"name": "r²SCAN", "program": "dft", "known_error": "In our tests on 21 metals, its reflectance near 633 nm missed the measured one by 4 percentage points in the median, but by 19 to 28 in copper, TiN and AuAl₂, and in an earlier test by 38 in VN."}, "notes": ["The spectrum is that of independent particles, without local fields or spin–orbit coupling. The free electrons' damping isn't calculated, but taken as 0.1 eV. The transitions between bands are smeared by 0.1 eV, and their lifetimes, which would smooth peaks and dips, are left out.", "A reflectance is a flat surface's at normal incidence, and the colour is that of its mirror reflection in daylight. They and ε are means over polarisations. The film is free-standing and has that mean ε, and the sunlight is AM1.5G. The sphere is far smaller than the wavelength, and a value for a range is a mean over photon energy.", "These are the figures of the magnetic order that is given, and can change much with that order. The plasma energy and colour can be far off if the moments are false.", "The lowest plasmon is taken as the first energy at which ε₁ rises through zero with an ε₂ under 2, or under 5 if that zero is sharp. The strongest peak of energy loss can lie far higher. Over 8 eV ε₁ often grazes zero, so the plasmon can be many eV wide, and another zero could have counted. Its energy hasn't been tested against measurement.", "The remaining notes are on the crystal's structure and ground state.", "r²SCAN can give a metal moments that are too large, or that the real one lacks, and can choose the wrong order."], "structure": {"cell": {"a": 3.841, "b": 6.516, "c": 9.654}, "sites": [["Y", "4i", 0, 0, 0.2943], ["Sc", "2b", 0, 0.5, 0.5], ["Zn", "4g", 0, 0.3006, 0]], "relaxed_in": "r²SCAN", "starting_structure": "a calculated one from the Alexandria database"}, "values": {"unscreened_plasma_energy_of_free_electrons_eV": 3.32, "least_unscreened_plasma_energy_over_polarisations_eV": 2.26, "polarisation_of_plasmon_and_onset": "along a", "lowest_plasmon_eV": 12.8, "interband_onset_eV": null, "reflectance_percent": {"450 nm": 44, "550 nm": 47, "633 nm": 52, "650 nm": 52}, "permittivity_at_633_nm": {"ε1": -3.7, "ε2": 12}, "interband_ε2": {"0.5 eV": 57, "0.75 eV": 39, "1 eV": 28, "1.25 eV": 23, "1.5 eV": 16, "2 eV": 12, "3 eV": 6.1, "5 eV": 5.4}, "plasmonic_quality_−ε1/ε2_at_633_nm": 0.3, "colour_CIELAB": {"L*": 75, "a*": 2, "b*": 5, "C*": 5}, "sunlight_absorbed_by_an_opaque_piece_percent": 44, "daylight_through_a_10_nm_film_percent": 40, "width_of_hyperbolic_range_eV": 0.0, "absorption_of_a_small_sphere_in_water_um2_per_um3": {"400 to 700 nm": 29, "700 to 1350 nm": 7.5}, "mean_interband_ε2_from_800_to_2500_nm": 30}, "ground_state": {"method": "r²SCAN", "program": "dft", "energy_above_hull_meV_per_atom": 77, "magnetic_order": "ferromagnetic"}, "notes_on_the_results": {"notes": ["The free electrons' plasma energy is 3.32 eV (4.3 along a, 3.1 along b and 2.3 along c). The plasmon is given for light polarised along a, where the crystal conducts best. That polarisation's ε₁ first rises through zero at 3.37 eV, but with an ε₂ of 6.5 that is too damped to count as a plasmon. The lowest zero that is sharp, or has little loss, is the plasmon at 12.80 eV.", "Up to 8 eV, the mean ε₂ of the transitions between bands has a local peak of 8.3 at 6.0 eV. For light polarised along a, the ε₂ of the transitions between bands is already over 1 at 0.3 eV, the lowest energy that is looked at, so no onset is given. A clear window, in which it stays under 1 just above the plasmon, is looked for only where the plasmon lies under 5 eV.", "At 633 nm, by axis, ε is −6.9 + 12i along a, −1.4 + 9.8i along b and −2.7 + 15i along c. Depending on the polarisation, it reflects 60% along a, 45% along b and 53% along c, a contrast of 15 points.", "The absorption of a small sphere of it in water has no strong, clear peak between 0.5 and 5 eV, but rises to 60 μm² per μm³ by 5 eV. The sphere's plasmon needs ε₁ near −3.5 and a small ε₂.", "From 3.57 eV to 5.02 eV, ε₁ is negative for one polarisation and positive for another, and that is the widest of several such stretches. But to count as hyperbolic it has to be larger in size than ε₂ in both, and no such range is 0.05 eV wide. Within that stretch it comes nearest at 4.68 eV, where ε is −1.0 + 4.8i along a, 2.5 + 7.1i along b and 2.2 + 5.1i along c."]}, "run_times": {"this_property": ["r²SCAN single point with independent-particle optics (5 atoms, 720 k-points, 180-point k-mesh for the optics, 81 bands, k·p interpolation between the k-points, spin-polarised): 2.8 min on 4 vCPUs (Intel Xeon)."]}}